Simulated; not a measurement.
{"formula": "BaGdAgSe2S", "space_group": "Cmcm", "property": "relaxed structure and formation energy", "method": {"name": "r²SCAN+rVV10", "program": "dft"}, "notes": ["A learned potential took the relaxation's first steps, and DFT finished it. No distortion of lower symmetry was looked for, except any that an order of spins or orbitals brings, so the crystal may be unstable against one.", "The hull is built from a list of measured and predicted phases of these elements, in the same method. Most of those were relaxed by a learned potential and then loosely by DFT, which in a few left the potential's cell as it was.", "In our tests the cohesive energies of 22 transition metals missed by 0.4 eV per atom on average, and a compound carries its elements' errors in proportion.", "Our list of phases has no other structure of this formula, so none was compared.", "Its gap is called direct or indirect in the zone of the magnetic cell, which is twice as large as the crystal's primitive cell and folds its bands.", "The gap in r²SCAN+rVV10 is typically 20 to 30% too narrow, by our tests.", "r²SCAN+rVV10 can choose the wrong magnetic order, or give one to a crystal that really has none."], "values": {"formation_energy_eV_per_atom": -1.853, "energy_above_hull_meV_per_atom": 0, "cohesive_energy_eV_per_atom": 4.88, "band_gap_eV": 1.69, "gap_is_direct": false, "least_direct_gap_eV": 2.1, "density_g_per_cm3": 6.34, "volume_Å3_per_atom": 25.88, "magnetic_order": "antiferromagnetic", "kind_of_order_is_decided_in_this_method": true, "net_moment_μB_per_formula_unit": 0.0, "dimensions_of_bonding": 3, "is_polar": false, "nearest_neighbours_Å": {"Ag–S": 2.55, "Ag–Se": 2.61, "Gd–S": 2.82, "Ba–S": 3.15}, "neighbours": {"Ag": "2 S at 2.55 Å, 2 Se at 2.61 Å and 4 Gd at 3.39 Å [AgS₂Se₂ tetrahedron]", "Ba": "2 S at 3.15 Å and 6 Se (4 at 3.41 and 2 at 3.46 Å)", "Gd": "2 S at 2.82 Å, 4 Se at 2.93 Å and 4 Ag at 3.39 Å [GdS₂Se₄ octahedron, angles 86 to 94°]", "Se": "1 Ag at 2.61 Å, 2 Gd at 2.93 Å and 3 Ba (2 at 3.41 and 1 at 3.46 Å)", "S": "2 Ag at 2.55 Å (112° apart), 2 Gd at 2.82 Å and 2 Ba at 3.15 Å"}, "shortest_distances_of_other_pairs_Å": {"Ag–Ba": 3.75}, "lowest_mixture_of_other_formulas": [{"formula": "BaGdAgSe3", "space_group": "Cmcm", "share_of_atoms": 0.667, "formation_energy_eV_per_atom": -1.803, "structure_is_by_analogy": true}, {"formula": "BaGdAgS3", "space_group": "Cmcm", "share_of_atoms": 0.333, "formation_energy_eV_per_atom": -1.908, "structure_is_from": "Alexandria"}], "energy_above_that_mixture_meV_per_atom": -15}, "structure": {"cell": {"a": 4.24, "b": 13.964, "c": 10.488}, "sites": [["Ag", "4c", 0, 0.4722, 0.25], ["Ba", "4c", 0, 0.741, 0.25], ["Gd", "4a", 0, 0, 0], ["Se", "8f", 0, 0.3603, 0.0507], ["S", "4c", 0, 0.0738, 0.25]], "relaxed_in": "r²SCAN+rVV10", "before_relaxation": {"source": "a calculated one from the Open Quantum Materials Database", "space_group": "Cmcm", "cell": {"a": 4.256, "b": 14.186, "c": 10.596}, "sites": [["Ag", "4c", 0, 0.4709, 0.25], ["Ba", "4c", 0, 0.7404, 0.25], ["Gd", "4a", 0, 0, 0], ["Se", "8f", 0, 0.361, 0.0503], ["S", "4c", 0, 0.0733, 0.25]]}}, "notes_on_the_results": {"notes": ["The lowest orders that were compared lie within 1 meV per magnetic atom of each other, so in this method the crystal would order only below about 10 K, if at all, unless other pairs of spins couple more strongly.", "Through its 2 Se and 2 S, Ag shares edges with 3 Ba and 4 Gd, and corners with 2 Ag (Ag–S–Ag 112°) and 4 Ba. Through its 6 Se and 2 S, Ba shares faces with 2 Ba, edges with 3 Ag, 4 Ba and 6 Gd, and corners with 4 Ag and 4 Gd. Through its 4 Se and 2 S, Gd shares edges with 4 Ag, 6 Ba and 2 Gd, and corners with 4 Ba and 2 Gd (Gd–S–Gd 137°).", "The formation energy is relative to fcc Ag, bcc Ba, ferromagnetic hcp Gd, trigonal Se and orthorhombic S₈."], "on_the_method": {"known_error": "On compounds with a large volume per atom in our tests, it missed measured formation enthalpies by 0.06 eV per atom and volumes by 1.7% on average. Its competing phases and elements may have used any of our builds. Put on one zero, their energies agreed within 0.13 meV per atom in nine of ten, but about one magnetic run in fifty ended in another state."}}, "run_times": {"relaxation_and_ground_state": ["The learned potential PET-OMat, first guess at the structure, which DFT may not use (12 atoms): 8 s on 4 vCPUs (Intel Xeon).", "r²SCAN+rVV10 single point, 3 runs (12 atoms, 48 k-points, spin-polarised): from 16 s (light settings) to 18 s on 4 vCPUs (AMD EPYC), summing to 50 s.", "r²SCAN+rVV10 single point, 10 runs (spin-polarised): from 8 s (12 atoms, 48 k-points, light settings) to 37 s (24 atoms, 72 k-points) on 16 vCPUs (AMD EPYC), summing to 2.8 min.", "r²SCAN+rVV10 relaxation (12 atoms, 48 k-points, spin-polarised, 5 steps): 18 s on 16 vCPUs (AMD EPYC).", "r²SCAN+rVV10 single point with band energies, 2 runs (24 atoms, 72 k-points, spin-polarised): 53 s (bands at 30 k-points) and 81 s (bands at 68 k-points) on 16 vCPUs (AMD EPYC).", "Together these used 88 vCPU-minutes."]}}